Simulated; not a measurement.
{"molecule": "CoO2", "what": "The cross section and rate for the ionisation of cobalt dioxide by electrons, with its polarisability, in the gas", "formula": "CoO2", "about": "Each species is calculated as one molecule in vacuum, in its lowest form found. Molecules are chosen to fill series, and some have never been made.", "series": ["The ions of MO2, in the gas"], "method": {"structure": "The lowest form found of the neutral, a quartet, from starts that the learned potential OrbMol-v2 proposed. It was relaxed in ωB97X-D3(BJ), in PySCF.", "cross_section": "The binary-encounter-Bethe (BEB) model of Kim and Rudd (Phys. Rev. A 50, 3954), a formula with no fitted constant, on the binding and kinetic energies of Hartree–Fock orbitals from PySCF 2.15.1. Those are in def2-TZVP. The level with the largest share (96%) of the orbital that ωB97X-D3(BJ)'s ion lacks is moved to ωB97M-V's vertical ionisation energy, as is any that lies above that, and the others keep Hartree–Fock's energies, which are often too deep. The rates depend strongly on those levels, so they're rougher than the peak. It's the total over all the ions that a collision gives, but leaves out excitation followed by autoionisation. Orbitals of like energies are listed together. Atoms beyond Ne have that basis uncontracted, and SBKJC core potentials, after Huo and Kim (Chem. Phys. Lett. 319, 576). Ionisation from those cores is left out.", "on_G₀W₀'s_levels": "The same sum, on ωB97X-D3(BJ)'s orbitals in that basis, with their binding energies from PySCF's G₀W₀ (density-fitted, by analytic continuation), and with no level moved. Each estimates a band of the photoelectron spectrum, without spin–orbit coupling, though beyond about 20 eV a real band often breaks up into satellites. Levels that DFT puts deeper than 40 eV only keep DFT's energies, and are marked so. A level's make-up is Löwdin's, in the free atoms' orbitals. Each spin has levels of its own, which only roughly stand for the ion's multiplets.", "dipole_and_polarisability": "ωB97M-V without its VV10 term, in PySCF, with all electrons in x2c-TZVPPall and diffuse functions. The polarisability is the electronic part alone, from the dipole in small static fields."}, "checks_against_measurements": ["On 1 measured peak cross section of a transition metal's compound, BEB on Hartree–Fock's levels is off by 0.30 Å² (2.0%), but that is too few to judge. BEB on G₀W₀'s levels is off by 9.7%.", "The rates, and the cross sections away from the peak, aren't checked.", "On 23 measured first photoelectron bands of transition metals' compounds (mostly closed shells), G₀W₀ is off by a mean of 0.25 eV (2.6%) and at most 0.7 eV, which passes the limit of 5% that was set beforehand. Their deeper levels aren't checked.", "On 16 measured polarisabilities (of hydrides, halides, three metallocenes and OsO4), ωB97M-V is off by a mean of 0.31 Å³ (3.6%), which passes the limit of 6% that was set beforehand, as do its trends. It had no case like this one, so this counts as unchecked."], "doubts": ["Some of these results are doubtful; see the notes after them."], "vertical_ionisation_energy_eV": {"ωB97M-V": 10.67, "PBE0-D3(BJ)": 10.59, "r²SCAN-D4": 10.44, "B2GP-PLYP-D3(BJ)": 10.73, "CCSD(T)": 10.6}, "Hartree–Fock_orbitals_[binding_eV,kinetic_eV,electrons]": [[12.3, 73.2, 1, "moved to the ionisation energy"], [12.8, 65.1, 1], [13.1, 57.2, 1], [13.9, 60.8, 1], [13.9, 70.1, 1], [14.1, 85.7, 1], [14.4, 72.0, 1], [14.6, 158.2, 1], [15.2, 113.8, 1], [15.9, 113.5, 1], [16.8, 162.4, 1], [17.5, 107.8, 1], [19.1, 219.7, 1], [20.3, 174.9, 2], [20.4, 223.5, 1], [21.6, 210.2, 1], [30.8, 79.0, 1], [31.6, 80.0, 1], [35.3, 82.1, 1], [36.2, 84.3, 1], [78.5, 113.7, 3], [88.3, 116.3, 3], [122.5, 60.1, 1], [130.8, 61.0, 1], [559.4, 794.6, 4]], "BEB_cross_section_Å²": {"12 eV": 0.0431, "15 eV": 0.309, "20 eV": 1.21, "30 eV": 2.75, "50 eV": 4.38, "70 eV": 5.04, "100 eV": 5.34, "200 eV": 4.94, "500 eV": 3.35, "1000 eV": 2.17}, "its_peak": {"eV": 111, "Å²": 5.36}, "BEB_rate_coefficient_for_Maxwellian_electrons_m³_per_s": {"kT = 2 eV": {"value": 4.7e-17, "with_the_methods'_highest_and_lowest_ionisation_energies": [4.6e-17, 5.1e-17]}, "kT = 3 eV": {"value": 5.1e-16, "with_the_methods'_highest_and_lowest_ionisation_energies": [5.1e-16, 5.3e-16]}, "kT = 5 eV": {"value": 4.3e-15, "with_the_methods'_highest_and_lowest_ionisation_energies": [4.2e-15, 4.4e-15]}, "kT = 10 eV": {"value": 2.7e-14, "with_the_methods'_highest_and_lowest_ionisation_energies": [2.7e-14, 2.7e-14]}}, "on_G₀W₀'s_levels": {"G₀W₀_levels_[binding_eV,kinetic_eV,electrons,make-up]": [[11.0, 99.9, 1, "87% O 2p"], [11.5, 66.9, 1, "91% O 2p"], [12.0, 82.4, 1, "62% O 2p, 20% Co 4s"], [12.0, 110.4, 1, "61% O 2p, 38% Co 3d"], [12.3, 72.6, 1, "95% O 2p"], [12.3, 215.3, 1, "100% Co 3d"], [12.4, 80.2, 1, "87% O 2p"], [12.4, 105.0, 1, "80% O 2p"], [12.7, 73.0, 1, "93% O 2p"], [13.0, 94.3, 1, "64% O 2p, 35% Co 3d"], [14.4, 84.7, 2, "76% O 2p"], [14.4, 221.9, 1, "100% Co 3d"], [15.4, 225.6, 1, "100% Co 3d"], [15.6, 175.5, 1, "78% Co 3d, 22% O 2p"], [16.0, 186.9, 1, "83% Co 3d"], [16.2, 163.0, 1, "60% Co 3d, 30% O 2p"], [27.8, 82.3, 2, "93% O 2s"], [29.9, 83.9, 2, "88% O 2s"], [70.2, 113.9, 3, "100% Co 3p", "DFT's"], [74.4, 115.7, 3, "100% Co 3p", "DFT's"], [108.4, 60.0, 1, "99% Co 3s", "DFT's"], [112.4, 60.7, 1, "99% Co 3s", "DFT's"], [523.8, 794.0, 4, "100% O 1s", "DFT's"]], "BEB_cross_section_Å²": {"12 eV": 0.0368, "15 eV": 0.632, "20 eV": 1.9, "30 eV": 3.71, "50 eV": 5.58, "70 eV": 6.29, "100 eV": 6.6, "200 eV": 6.03, "500 eV": 4.06, "1000 eV": 2.62}, "its_peak": {"eV": 106, "Å²": 6.61}, "BEB_rate_coefficient_for_Maxwellian_electrons_m³_per_s": {"kT = 2 eV": 8.3e-17, "kT = 3 eV": 8.5e-16, "kT = 5 eV": 6.5e-15, "kT = 10 eV": 3.7e-14}, "agreement": "Its first level, at 11.02 eV, is 3% above ωB97M-V's vertical ionisation energy without its spin–orbit shift. Its peak is 23% above that on Hartree–Fock's levels, and its rate at kT = 3 eV is 66% above theirs."}, "in_ωB97M-V": {"dipole_moment_D": 0.12, "mean_polarisability_Å³": 5.32}, "atoms_in_ωB97X-D3(BJ)_Å": "Co 0.000 0.000 0.000; O 1.655 -0.154 0.608; O -1.519 0.137 -0.557", "notes_on_the_results": {"doubts": ["The sextet of CoO2 lies too close to its quartet to be sure of its spin.", "In ωB97M-V, CoO2 is a mixture of spins (⟨S²⟩ is 4.63, against 3.75 for a pure quartet), and no energy is corrected for that.", "In ωB97M-V, CoO2⁺ at the neutral's structure is a mixture of spins (⟨S²⟩ is 3.71, against 2.00 for a pure triplet), and no energy is corrected for that."]}, "run_times": ["ωB97X-D3(BJ) relaxations of a neutral species, with its vibrations, and its single points in four functionals and with spin–orbit coupling, and its ions at that structure, its Hartree–Fock orbitals and its dipole in small fields, in PySCF (3 atoms): 485 s on 4 vCPUs (AMD EPYC).", "ωB97X-D3(BJ) single points of a neutral and its cation, with the neutral's Hartree–Fock orbitals and G0W0 levels, in PySCF (3 atoms): 87 s on 4 vCPUs (AMD EPYC)."]}